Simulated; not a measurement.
{"formula": "CoNi3Pt", "space_group": "P2_1/m", "property": "orbital make-up of the electronic states", "method": {"name": "r²SCAN, with Löwdin's projections of the states", "program": "our DFT code", "known_error": "In our tests on 61 crystals, our DFT code and VASP agreed within 0.05 eV on a centre and 1 point on a share nine times in ten, but another choice of orbitals often changes a share by 10 to 60% of itself, and typically moves a centre by 0.1 eV, or by 0.3 for an early metal's d and 0.7 for a metal's p."}, "notes": ["Our DFT code projects the states on free atoms' orbitals, made orthogonal by Löwdin's method, and our own script averages over energy, so counts and shares are approximate.", "A shell's centre is the mean energy of the middle 80% of its filled states, over all its element's atoms, and its marks are the means around their 10% and 90% points. Its count includes its share of the bonds, so a formally empty shell has one too.", "Energies are from the Fermi level, and states are counted down to −12 eV. A shell may have gaps between its marks, so its centre is a mean and needn't be a level. Weight in a distant band can pull a mark far out, and the centre too.", "Densities of states are of both spins, and are converged to about 5%, except beside narrow peaks and in dips. Those at the Fermi level are averaged over about 0.1 eV, so beside a steep edge they take in its tail.", "The rest of the states lies in shells that aren't named, such as most elements' outer s, or in no orbital, as between the atoms. Most metals' empty p shells aren't projected on, so their neighbours' counts and shares take in part of that weight.", "These states are calculated without spin–orbit coupling, which would split Pt 5d.", "The remaining notes are on the crystal's structure and ground state.", "r²SCAN puts the magnetic metals Cr, Fe and Co too low in energy beside many of their compounds, so one that has been made can seem unstable, most of all where that element is among its competing phases.", "r²SCAN can give a metal moments that are too large, or that the real one lacks, and can choose the wrong order."], "structure": {"cell": {"a": 4.431, "b": 4.157, "c": 6.676, "beta": 107.97}, "sites": [["Co", "2e", 0.1644, 0.25, 0.0146], ["Ni", "2e", 0.3749, 0.25, 0.3995], ["Ni", "2e", 0.5598, 0.25, 0.8159], ["Ni", "2e", 0.7519, 0.25, 0.1943], ["Pt", "2e", 0.9629, 0.25, 0.6153]], "relaxed_in": "r²SCAN", "starting_structure": "a calculated one from the Alexandria database"}, "values": {"filled_shells": {"Co 3d": {"electrons_per_atom": 7.7, "centre_eV": -3.13, "lower_mark_eV": -5.1, "upper_mark_eV": -1.0}, "Ni 3d": {"electrons_per_atom": 8.8, "centre_eV": -2.26, "lower_mark_eV": -4.4, "upper_mark_eV": -0.7}, "Pt 5d": {"electrons_per_atom": 9.0, "centre_eV": -4.19, "lower_mark_eV": -6.2, "upper_mark_eV": -1.1}}, "states_at_the_fermi_level_per_eV_per_atom": 1.2, "mean_states_per_eV_per_atom_in_ranges_from_the_fermi_level": {"−1.5 to 0 eV": 1.49, "−0.3 to 0 eV": 1.01, "0 to 0.3 eV": 1.24, "0 to 1.5 eV": 0.81}, "shares_at_the_fermi_level_percent": {"Ni 3d": 65, "Co 3d": 15, "Pt 5d": 12, "the rest": 8}, "states_at_the_fermi_level_per_eV_per_atom_of_its_element": {"Co 3d": 0.89, "Ni 3d": 1.31, "Pt 5d": 0.73}}, "ground_state": {"method": "r²SCAN", "program": "our DFT code", "energy_above_hull_meV_per_atom": 68, "magnetic_order": "ferromagnetic"}, "notes_on_the_results": {"notes": ["Within 1.5 eV of the Fermi level the density of states, per eV and atom and averaged over about 0.1 eV, is highest (2.52) at the lower end of that range. Within 1.5 eV of the Fermi level it is lowest (0.31) at the upper end of that range."]}, "run_times": {"this_property": ["Our DFT code, r²SCAN single point with density of states (10 atoms, 486 k-points, 2,816-point k-mesh for the density of states, spin-polarised): 2.0 min on 16 vCPUs (AMD EPYC)."]}}